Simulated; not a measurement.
{"formula": "Al2O3", "space_group": "Pm", "property": "refractive index and optical absorption", "method": {"name": "r²SCAN by independent particles, moved to HSE06's gap, without excitons, local fields, phonons or spin–orbit coupling", "program": "dft", "known_error": "In our tests on 54 crystals with direct gaps over 1.2 eV, it missed the refractive index measured below the gap by 3% on average, while Abbe numbers were about a quarter too high, and absorption near the edge was often only half the measured."}, "notes": ["The onsets share the error of HSE06's gap. In our tests on 19 crystals other than halides to which it gave over 6 eV, HSE06 missed the measured gap, mostly an edge of absorption, by 0.65 eV on average, and was usually too narrow.", "The remaining notes are on the crystal's structure and ground state.", "The gap in r²SCAN is typically 20 to 30% too narrow, by our tests."], "values": {"refractive_index_at_long_wavelengths": 1.6, "electronic_permittivity": 2.57, "refractive_index_at_589_nm": 1.61, "refractive_index_at_589_nm_by_polarisation": {"at 37° from a": 1.6, "at 36° from c": 1.62, "along b": 1.62}, "birefringence_at_long_wavelengths": 0.018, "birefringence_at_589_nm": 0.018, "abbe_number": 75, "onset_of_direct_absorption_at_1_per_μm_eV": 6.74, "onset_above_band_gap_eV": 0.47, "onset_of_direct_absorption_at_10_per_μm_eV": 7.65, "direct_absorption_at_589_nm_per_μm": 0, "efficiency_of_an_ideal_solar_cell_0.5_μm_thick_by_direct_absorption_percent": 0.0}, "measured": ["Measured on Al2O3 (phase not stated): electronic permittivity 3.1.", "Measured on Al2O3 (R-3c): electronic permittivity 3.1 (single crystal, 300 K).", "Measured on Al2O3 (phase not stated): electronic permittivity 3.1 (square of refractive index).", "Measured on Al2O3 (sapphire, R-3c): refractive index 1.76 (visible).", "Measured on Al2O3 (R-3c): refractive index 1.75 (in the basal plane, Mueller matrix ellipsometry).", "Measured on Al2O3 (phase not stated): refractive index 1.768 (single crystal, at 589.3 nm, 300 K).", "Measured on Al2O3 (phase not stated): refractive index 1.768 (at 589 nm, in the basal plane, hexagonal).", "Measured on Al2O3 (sapphire, R-3c): refractive index 1.762 (mean index).", "Measured on Al2O3 (sapphire, R-3c): refractive index 1.71 (single crystal, at 3000 nm, in the basal plane, 298 K).", "Measured on Al2O3 (corundum, R-3c): size of the birefringence 0.008 (ruby and sapphire varieties).", "Measured on Al2O3 (phase not stated): size of the birefringence 0.008."], "structure": {"cell": {"a": 7.202, "b": 3.043, "c": 7.588, "beta": 90.67}, "sites": [["Al", "1a", 0, 0, 0], ["Al", "1a", 0.0466, 0, 0.442], ["Al", "1a", 0.6201, 0, 0.8973], ["Al", "1a", 0.621, 0, 0.2832], ["Al", "1b", 0.3072, 0.5, 0.1398], ["Al", "1b", 0.8223, 0.5, 0.6509], ["O", "1a", 0.1584, 0, 0.2422], ["O", "1a", 0.4294, 0, 0.0456], ["O", "1a", 0.7755, 0, 0.1], ["O", "1a", 0.7873, 0, 0.4688], ["O", "1a", 0.8751, 0, 0.7879], ["O", "1b", 0.0633, 0.5, 0.5509], ["O", "1b", 0.1165, 0.5, 0.9778], ["O", "1b", 0.4982, 0.5, 0.3134], ["O", "1b", 0.5997, 0.5, 0.7742]], "relaxed_in": "r²SCAN", "starting_structure": "a calculated one from the Materials Project"}, "ground_state": {"method": "r²SCAN", "program": "dft", "energy_above_hull_meV_per_atom": 114, "magnetic_order": "none"}, "notes_on_the_results": {"notes": ["Every transition is moved up by 1.05 eV, which makes the least direct gap 6.33 eV, as in HSE06. The band gap in HSE06 is 6.27 eV, and without phonons nothing is absorbed between the two.", "The transition across r²SCAN's least direct gap, at Γ, is weak: its Kane energy 2|p|²/m is 0.33 eV, as a mean over polarisations. The first transition at that point whose mean Kane energy is 1 eV or more lies 0.39 eV higher.", "Direct absorption that is under 1 per μm, but can still matter in a thick piece, begins at the least direct gap of 6.33 eV.", "Some polarisation reaches 1 per μm at 6.69 eV, and at 7.12 eV all of them do, a spread of 0.44 eV. The first polarisation lies at 33° from c and the last along b, 90° apart.", "The remaining notes are on the crystal's structure and ground state.", "The crystal's relaxation began in space group Pm with 30 atoms in the primitive cell, and ended within 0.03 Å of a smaller cell in that group.", "The crystal lies 114 meV per atom above another structure of this formula, a measured one (COD 2300448) in space group R-3c."]}, "run_times": {"this_property": ["HSE06 single point with band energies (15 atoms, 36 k-points, bands at 3 k-points): 19 s on 16 vCPUs (Intel Xeon).", "r²SCAN single point with independent-particle optics (15 atoms, 108 k-points, 76 bands, k·p interpolation between the k-points): 50 s on 4 vCPUs (Intel Xeon).", "r²SCAN single point with independent-particle optics (15 atoms, 108 k-points, 1 k-point for the optics, 27 empty bands): 22 s on 4 vCPUs (Intel Xeon).", "Together these used 9.9 vCPU-minutes."]}}